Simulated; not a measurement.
{"formula": "Ba4RhSbO8", "space_group": "Cmmm", "property": "point defect", "of": {"defect": "Er on Ba's site", "site": ["Ba", "4i", 0, 0.3535, 0]}, "method": {"name": "r²SCAN supercell at one k-point, searched from several starting structures in PBEsol, corrected for its size, and set against HSE06's band edges, with the 4f electrons of Er held in the core, as many as Er³⁺ has", "program": "VASP 6.6.1, with our DFT code for the band edges and the permittivity, and pydefect 0.10.1 for the correction", "known_error": "This sort of defect wasn't checked systematically, but donors' levels deeper than 0.1 eV were 0.4 eV from measured ones on average, and anion vacancies' 0.6 eV; any level at which the 4f shell of Er gains or loses an electron is missing, and so is any charge that needs one; formation energies were 0.5 eV off for Schottky and Frenkel pairs, nearly all in halides, and a like calculation of neutral oxygen vacancies was 0.8 eV off."}, "notes": ["Charges from +1 to −1 were calculated, in a supercell of 84 atoms whose images lie 11.5 Å apart. There, at one mean-value k-point, away from Γ, VASP relaxed eleven defect structures with PBEsol, and then, with r²SCAN, the best at each charge that the defect held. A relaxation stops, often at its first step in the second functional, once it is predicted to gain under 4 meV more in the first or 8 meV in the second, and that gain is counted. One that runs out of steps may have up to 50 meV left. The size correction (after Kumagai and Oba) uses a static permittivity of 12.8 to 15.8 by axis. Of two sites it is on the one that is lowest at a charge of +1, by 0.24 eV in PBEsol. Its other charges were started only there, and on another site its levels may differ.", "O₂ is taken as no richer than at 1000 K and 1 bar, and all else is at 0 K.", "Only the nearest neighbours are listed, so longer bonds may be left out."], "caution": "Some of these results are doubtful; see the notes after them.", "structure": {"cell": {"a": 5.76, "b": 13.321, "c": 5.76}, "sites": [["Ba", "4i", 0, 0.3535, 0], ["Ba", "4j", 0, 0.144, 0.5], ["Rh", "2a", 0, 0, 0], ["Sb", "2c", 0.5, 0, 0.5], ["O", "4i", 0, 0.158, 0], ["O", "4j", 0, 0.3509, 0.5], ["O", "8o", 0.2535, 0, 0.2576]], "relaxed_in": "r²SCAN", "starting_structure": "a guess, made by putting other elements into another crystal's structure, and relaxing or resizing it with learned potentials"}, "values": {"host_band_gap_eV": 1.84, "stable_charges": [1, 0], "further_charges_may_be_stable": true, "transition_levels": [{"charges": "+1/0", "above_valence_band_eV": null, "below_conduction_band_eV": null}], "formation_energy_with_fermi_level_at_valence_band_top_eV": {"+1": 1.55, "0": null}, "formation_energy_with_fermi_level_in_mid_gap_eV": 2.47, "growth_for_these_energies": {"favours_the_defect": "most", "chemical_potentials_from_elements_at_0_K_eV": {"Er": -7.96, "Ba": -3.62}, "in_equilibrium_with": ["elemental Rh", "solid Ba₆Rh₅O₁₅ (structure by analogy)", "solid Ba₄ErSbO₈ (structure by analogy)", "solid Ba₂ErSbO₆ from the Materials Project"]}}, "ground_state": {"method": "r²SCAN", "program": "our DFT code", "energy_above_hull_meV_per_atom": 0, "magnetic_order": "none"}, "notes_on_the_results": {"notes": ["Aligned by the mean electrostatic potential, HSE06's valence-band top lies 0.99 eV below r²SCAN's, and its conduction-band bottom 0.44 eV above r²SCAN's, whose gap is 0.42 eV with the supercell's settings. These values leave out spin–orbit coupling, which narrows the ground state's gap by 0.02 eV. Unless it is said below, a deep level stays put while those edges move, so its depth changes by that edge's shift.", "The level (+1/0) isn't settled: at a charge of 0, not every starting structure settled in the search for a distortion that traps its electron. It isn't known whether the defect can turn negative.", "At a charge of +1, it has 8 O at 2.22 to 2.84 Å, where Ba had 9 O at 2.60 to 2.88 Å (of which 1 O is now 3.19 Å away), and lies 0.3 Å off the site.", "The 4f electrons of Er are held in the core, so any band edge, level or trapping that they would bring is left out. At a charge of −1 the extra electrons spread widely from each of the search's usual starting structures that settled in PBEsol, whose conduction band lies too low. So four distorted starting structures were relaxed again at a k-point where that band lies 0.40 eV higher. None gave a settled structure with those electrons localised in the gap. A DX centre isn't ruled out.", "These further numbers aren't settled. With a calculated band mass of 0.85 free-electron masses, a hydrogen-like model would bind the electron at a charge of 0 by roughly 0.053 eV.", "These numbers aren't settled, and are only for information. With the Fermi level at the valence-band top, the formation energy came out at 3.34 eV or less at a charge of 0. A bound isn't a run's energy, but that of the next charge with a weakly bound carrier added.", "The remaining notes are on the crystal's structure and ground state.", "In our tests on compounds of Rh, Ir, Pd, Pt or Au with oxygen or a halogen, so narrow a gap in r²SCAN was typically 45 to 65% narrower than HSE06's, which may itself be too wide."]}, "run_times": {"this_property": ["Our DFT code, r²SCAN single point (14 atoms, 48 k-points): 5 s on 4 vCPUs (AMD EPYC).", "Our DFT code, HSE06 single point with band energies (14 atoms, 90 k-points, bands at 4 k-points): 2.3 min on 16 vCPUs (Intel Xeon).", "Our DFT code, r²SCAN single point with band energies (14 atoms, 90 k-points, bands at 4 k-points): 10 s on 4 vCPUs (AMD EPYC).", "Our DFT code, r²SCAN DFPT Γ-point phonons, permittivity and Born charges with their ground state (14 atoms, 200 k-points, further k-points of its own for the field's response): 98 s on 16 vCPUs (AMD EPYC).", "pydefect, finite-size charge corrections, 10 runs: 2 s each on 4 vCPUs, summing to 20 s.", "Its runs, timed or not, include those on the perfect crystal, and any on an element, but not those behind its hull of competing phases."]}}